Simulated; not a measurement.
{"formula": "Cs2Li2PbBr6", "space_group": "C2/m", "property": "spin–orbit splittings at the band edges", "method": {"name": "r²SCAN with spin–orbit coupling", "program": "dft", "known_error": "In our tests on 11 semiconductors with no atom heavier than tellurium, r²SCAN's split-off energies were typically 5% under the measured ones (in Carrier and Wei, arXiv:cond-mat/0403409), while its gaps are usually too narrow, and its spin splittings have had only one test against measurement (Sakano et al., arXiv:1205.3005)."}, "notes": ["The bands, and so the gap, were made self-consistent with spin–orbit coupling, with no atom moved.", "The crystal has an inversion, which with time reversal keeps every level twofold, so no band's spins are split.", "The ground state's gap with the coupling is from another run, whose band edges were sought in another way.", "Coordinates of k are in the reciprocal axes of the conventional cell.", "The remaining notes are on the crystal's structure and ground state.", "Without spin–orbit coupling, the gap in r²SCAN+rVV10 of a halide of Tl or Pb is typically about 10% too narrow.", "With spin–orbit coupling a gap in r²SCAN+rVV10 is usually too narrow, so it needn't be nearer the real one than the gap without."], "structure": {"cell": {"a": 13.736, "b": 7.898, "c": 8.208, "beta": 116.56}, "sites": [["Cs", "4i", 0.2184, 0, 0.6893], ["Li", "4i", 0.4359, 0, 0.2585], ["Pb", "2a", 0, 0, 0], ["Br", "4i", 0.2435, 0, 0.1508], ["Br", "8j", 0.0434, 0.251, 0.2996]], "relaxed_in": "r²SCAN+rVV10", "starting_structure": "a calculated one from the Alexandria database"}, "values": {"r²SCAN_gap_without_the_coupling_eV": 3.99, "r²SCAN_gap_with_the_coupling_eV": 3.38, "valence_top_at": "near k = (0.02, 0.44, −0.5)", "conduction_bottom_at": "Γ", "valence_spin_splitting_meV": 0, "valence_spin_splitting_coefficient_α_eV_Å": 0, "conduction_spin_splitting_meV": 0, "conduction_spin_splitting_coefficient_α_eV_Å": 0}, "ground_state": {"method": "r²SCAN+rVV10", "program": "dft", "energy_above_hull_meV_per_atom": 65, "magnetic_order": "none"}, "notes_on_the_results": {"notes": ["Without the coupling, the conduction edge at the zone-boundary point k = (0.5, 0.5, 0) has three levels within 1.33 eV. With it, the second pair of levels there lies 1.23 eV higher than the first, and the third 2.00 eV higher. The closest fit to one threefold level has a split-off energy of 1.30 eV. That doesn't count as a value, since levels so far apart may be unrelated, and fit by chance.", "Without the coupling, the valence edge isn't a threefold level that lies clear of the other bands, so it gets no split-off energy."]}, "run_times": {"this_property": ["r²SCAN single point, 2 runs (11 atoms): 11 s (3×3×3 k-mesh) and 23 s (120 k-points) on 4 vCPUs (Intel Xeon).", "r²SCAN single point with band energies, 2 runs (11 atoms, 3×3×3 k-mesh): 9 s (bands at 78 k-points) and 9 s (bands at 74 k-points) on 16 vCPUs (Intel Xeon).", "r²SCAN single point with band energies (11 atoms, 3×3×3 k-mesh, bands at 34 k-points): 20 s on 4 vCPUs (Intel Xeon).", "r²SCAN+SOC single point with band energies (11 atoms, 3×3×3 k-mesh, with a search for the band edges over many further k-points): 14 s on 16 vCPUs (Intel Xeon).", "Together these used 12 vCPU-minutes."]}}